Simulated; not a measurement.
{"formula": "Ba2Cu2ZrSe5", "space_group": "C2/m", "property": "electronic permittivity and Born charges", "method": {"name": "HSE06 perturbation theory, with the ions held, on the structure from r²SCAN+rVV10", "program": "dft", "known_error": "In our tests of HSE06 on 19 crystals without moments, the electronic permittivity was typically 2% from the measured one, and at worst 35% too low."}, "notes": ["The structure's stability wasn't tested in HSE06.", "The remaining notes are on the crystal's structure and ground state.", "r²SCAN+rVV10 puts Cu's and Ag's filled d levels too high, so such a compound's gap is typically 0.6 to 1.1 eV too narrow, and can close."], "caution": "Some of these results are doubtful; see the notes after them.", "structure": {"cell": {"a": 14.056, "b": 4.104, "c": 9.487, "beta": 115.69}, "sites": [["Ba", "4i", 0.1762, 0, 0.7016], ["Cu", "4i", 0.4505, 0, 0.7167], ["Zr", "2a", 0, 0, 0], ["Se", "2d", 0, 0.5, 0.5], ["Se", "4i", 0.1459, 0, 0.3031], ["Se", "4i", 0.3852, 0, 0.0521]], "relaxed_in": "r²SCAN+rVV10", "starting_structure": "a calculated one, made by putting other elements into a structure from the Materials Project or the Crystallography Open Database and relaxing it with the learned potential PET-OMat"}, "values": {"electronic_permittivity": null, "refractive_index": null, "principal_refractive_indices": null, "birefringence": null, "reflectance_below_the_gap": null, "electronic_polarisability_Å3_per_formula_unit": null, "electronic_permittivity_tensor": null, "born_charges_e": null}, "ground_state": {"method": "r²SCAN+rVV10", "program": "dft", "energy_above_hull_meV_per_atom": 0, "magnetic_order": "none"}, "notes_on_the_results": {"notes": ["The numbers that follow are only as calculated, and are too unsure to count as results. The response to a field didn't converge with the k-points of our usual mesh, and no finer one was run.", "Electronic permittivity ε∞, with the ions held: 7.94 along b, and from 6.41 to 8.15 in the plane of a and c, with a mean of 7.50. Well below the gap and above the vibrations, the mean gives a refractive index of 2.739, and the birefringence is 0.323.", "Born charges in e, as means over directions: Ba +2.95 (principal values +2.56, +2.56 and +3.73), Cu +0.55 (principal values +0.20, +0.42 and +1.01), Zr +5.34 (principal values +2.70, +5.90 and +7.41), Se1 −2.56 (principal values −3.21, −2.37 and −2.10), Se2 −2.32 (principal values −3.32, −1.90 and −1.73), Se3 −2.57 (principal values −3.74, −2.44 and −1.53).", "Where the gap without exact exchange is narrow or closed, as it is here, HSE06's electronic permittivity can be far off."]}, "run_times": {"this_property": ["HSE06 single point (10 atoms, 36 k-points): 16 s on 16 vCPUs (AMD EPYC).", "HSE06 DFPT permittivity and Born charges with their ground state (10 atoms, 36 k-points): 13 min on 32 vCPUs (Intel Xeon).", "Together these used 7.2 vCPU-hours."]}}